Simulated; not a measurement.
{"formula": "Ag5Ni2F12", "space_group": "C2/m", "property": "orbital make-up of the electronic states", "method": {"name": "r²SCAN+U (U = 2.4 eV on Ni), with Löwdin's projections of the states", "program": "our DFT code", "known_error": "In our tests on eleven compounds of Cr to Ni, VASP's U, which acts on other orbitals than our DFT code's, gave the d states 1 to 9 points more of the valence edge, in one made the lowest empty state another band's, and moved the d states' centre up by up to 0.4 eV and the anion's p down by up to 0.6 in the five where those were compared, while another choice of orbitals often changes a share by 10 to 60% of itself."}, "notes": ["Our DFT code projects the states on free atoms' orbitals, made orthogonal by Löwdin's method, and our own script averages over energy, so counts and shares are approximate.", "A shell's centre is the mean energy of the middle 80% of its filled states, over all its element's atoms, and its marks are the means around their 10% and 90% points. Its count includes its share of the bonds, so a formally empty shell has one too.", "What a shell has below the lowest energy that is counted, as in the 2s bands of N, O and F, is left out, so its count can be short.", "Energies are from the valence-band top, and states are counted down to −12 eV. A shell may have gaps between its marks, so its centre is a mean and needn't be a level. Weight in a distant band can pull a mark far out, and the centre too.", "The U lowers the filled states of the shell that it acts on and raises the empty ones, so these figures depend on its size.", "The shares of the highest filled and the lowest empty state are means over any states that are degenerate with them. Those within 0.3 eV can differ, since a flatter band nearby can outweigh that state.", "The rest of the states lies in shells that aren't named, such as most elements' outer s, or in no orbital, as between the atoms. Most metals' empty p shells aren't projected on, so their neighbours' counts and shares take in part of that weight.", "The remaining notes are on the crystal's structure and ground state.", "r²SCAN+U can choose the wrong magnetic order, or give one to a crystal that really has none."], "caution": "The crystal's structure or ground state is in some doubt; see the notes after the results.", "structure": {"cell": {"a": 12.434, "b": 5.984, "c": 7.321, "beta": 105.37}, "sites": [["Ag", "2a", 0, 0, 0], ["Ag", "4i", 0.2917, 0, 0.6486], ["Ag", "4i", 0.3294, 0, 0.1265], ["Ni", "4h", 0, 0.2452, 0.5], ["F", "4i", 0.0354, 0, 0.3445], ["F", "4i", 0.4742, 0, 0.6637], ["F", "8j", 0.1341, 0.2407, 0.0471], ["F", "8j", 0.1606, 0.2651, 0.6477]], "relaxed_in": "r²SCAN+U (U = 2.4 eV on Ni)", "starting_structure": "a calculated one from the Alexandria database"}, "values": {"filled_shells": {"Ag 4d": {"electrons_per_atom": 9.6, "centre_eV": -1.78, "lower_mark_eV": -4.7, "upper_mark_eV": -0.3}, "Ni 3d": {"electrons_per_atom": 8.1, "centre_eV": -2.32, "lower_mark_eV": -5.5, "upper_mark_eV": -0.9}, "F 2p": {"electrons_per_atom": 5.7, "centre_eV": -3.79, "lower_mark_eV": -5.6, "upper_mark_eV": -1.3}}, "shares_within_0.3_eV_of_the_valence_band_top_percent": {"Ag 4d": 72, "F 2p": 23, "Ni 3d": 3, "the rest": 2}, "shares_within_0.3_eV_of_the_conduction_band_bottom_percent": {"Ag 4d": 61, "F 2p": 36, "Ni 3d": 1, "the rest": 3}, "shares_of_the_highest_filled_state_percent": {"Ag 4d": 64, "F 2p": 30, "Ni 3d": 5, "the rest": 1}, "shares_of_the_lowest_empty_state_percent": {"Ag 4d": 63, "F 2p": 33, "Ni 3d": 1, "the rest": 4}, "other_spins_edge_below_the_valence_band_top_eV": 0.01, "other_spins_edge_above_the_conduction_band_bottom_eV": 0.04, "top_and_bottom_have_opposite_spins": true}, "ground_state": {"method": "r²SCAN+U", "program": "our DFT code", "energy_above_hull_meV_per_atom": 32, "magnetic_order": "ferrimagnetic", "kind_of_order_is_decided_in_this_method": false}, "notes_on_the_results": {"notes": ["The remaining notes are on the crystal's structure and ground state.", "The magnetic order is undecided, since the lowest states are too close to rank with confidence.", "The gap depends on the order: in r²SCAN+U and on the same k-points, another state, with opposed spins and no net moment, has a gap that is 0.08 eV narrower.", "The electrons with a U may settle in several states, and this is the lowest that a search found in this cell.", "The crystal has moments on Ag, which has no U, and in our tests on such compounds the gap in r²SCAN+U was typically a third of HSE06's."]}, "run_times": {"this_property": ["Our DFT code, r²SCAN+U single point with density of states (19 atoms, 144 k-points, 968-point k-mesh for the density of states, spin-polarised): 1.7 min on 16 vCPUs (AMD EPYC)."]}}